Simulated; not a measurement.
{"formula": "Mg2RuZn", "space_group": "Imm2", "property": "orbital make-up of the electronic states", "method": {"name": "r²SCAN, with Löwdin's projections of the states", "program": "our DFT code", "known_error": "In our tests on 61 crystals, our DFT code and VASP agreed within 0.05 eV on a centre and 1 point on a share nine times in ten, but another choice of orbitals often changes a share by 10 to 60% of itself, and typically moves a centre by 0.1 eV, or by 0.3 for an early metal's d and 0.7 for a metal's p."}, "notes": ["Our DFT code projects the states on free atoms' orbitals, made orthogonal by Löwdin's method, and our own script averages over energy, so counts and shares are approximate.", "A shell's centre is the mean energy of the middle 80% of its filled states, over all its element's atoms, and its marks are the means around their 10% and 90% points. Its count includes its share of the bonds, so a formally empty shell has one too.", "In our tests against measurement (in arXiv:1505.05245 and arXiv:2007.11150), r²SCAN put the d states of Zn and Cd 1.6 to 3.2 eV too high.", "Energies are from the Fermi level, and states are counted down to −12 eV, or −17 for Zn 3d. A shell may have gaps between its marks, so its centre is a mean and needn't be a level. Weight in a distant band can pull a mark far out, and the centre too.", "Densities of states are of both spins, and are converged to about 5%, except beside narrow peaks and in dips. Those at the Fermi level are averaged over about 0.1 eV, so beside a steep edge they take in its tail."], "caution": "Some of these results are doubtful; see the notes after them.", "structure": {"cell": {"a": 3.452, "b": 4.191, "c": 8.669}, "sites": [["Mg", "2a", 0, 0, 0], ["Mg", "2b", 0, 0.5, 0.2316], ["Ru", "2a", 0, 0, 0.4805], ["Zn", "2b", 0, 0.5, 0.7555]], "relaxed_in": "r²SCAN", "starting_structure": "a calculated one from the Alexandria database"}, "values": {"filled_shells": {"Ru 4d": {"electrons_per_atom": 8.2, "centre_eV": -1.48, "lower_mark_eV": -3.2, "upper_mark_eV": -0.5}, "Zn 3d": {"electrons_per_atom": 10.0, "centre_eV": -7.15, "lower_mark_eV": -7.3, "upper_mark_eV": -7.0}}, "states_at_the_fermi_level_per_eV_per_atom": 0.46, "mean_states_per_eV_per_atom_in_ranges_from_the_fermi_level": {"−1.5 to 0 eV": 1.03, "−0.3 to 0 eV": 0.53, "0 to 0.3 eV": 0.38, "0 to 1.5 eV": 0.32}, "shares_at_the_fermi_level_percent": {"Ru 4d": 41, "the rest": 59}, "states_at_the_fermi_level_per_eV_per_atom_of_its_element": {"Ru 4d": 0.75, "Zn 3d": 0.009}}, "ground_state": {"method": "r²SCAN", "program": "our DFT code", "energy_above_hull_meV_per_atom": 104, "magnetic_order": "none"}, "notes_on_the_results": {"notes": ["Within 1.5 eV of the Fermi level the density of states, per eV and atom and averaged over about 0.1 eV, is highest (1.65) at −1.10 eV. It stays above half of that from −1.53 to −0.83 eV, which reaches beyond those 1.5 eV. Within 1.5 eV of the Fermi level it is lowest (0.23) at +0.70 eV.", "The rest of the states lies in shells that aren't named, such as most elements' outer s, or in no orbital, as between the atoms. At the Fermi level it is so large that the named shells are a poor description. Most metals' empty p shells aren't projected on, so their neighbours' counts and shares take in part of that weight."]}, "run_times": {"this_property": ["Our DFT code, r²SCAN single point with density of states (4 atoms, 11×11×11 k-mesh, 20×20×20 k-mesh for the density of states): 18 s on 16 vCPUs (AMD EPYC)."]}}